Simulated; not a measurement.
{"formula": "Zr3CoC", "space_group": "Cmcm", "property": "altermagnetism and spin splitting", "method": {"name": "r²SCAN", "program": "dft", "known_error": "Its classing of a given order agreed with a second analysis for all 137 antiferromagnets in our tests, so it is as sure as the calculated order and structure."}, "notes": ["The remaining notes are on the crystal's structure and ground state.", "r²SCAN puts the magnetic metals Cr, Fe and Co too low in energy beside many of their compounds, so one that has been made can seem unstable, most of all where that element is among its competing phases.", "r²SCAN can give a metal moments that are too large, or that the real one lacks, and can choose the wrong order."], "caution": "The crystal's structure or ground state is in some doubt; see the notes after the results.", "structure": {"cell": {"a": 3.319, "b": 11.338, "c": 8.896}, "sites": [["Zr", "4c", 0, 0.0677, 0.25], ["Zr", "8f", 0, 0.3681, 0.0647], ["Co", "4c", 0, 0.7491, 0.25], ["C", "4a", 0, 0, 0]], "relaxed_in": "r²SCAN", "starting_structure": "a calculated one from the Open Quantum Materials Database"}, "values": {"is_altermagnet": false, "largest_spin_moment_within_a_sphere_μB": 1.1}, "ground_state": {"method": "r²SCAN", "program": "dft", "energy_above_hull_meV_per_atom": 70, "magnetic_order": "antiferromagnetic", "kind_of_order_is_decided_in_this_method": false}, "notes_on_the_results": {"notes": ["In the calculated order, spins are parallel out to 4.75 Å, and opposed in all of the Co–Co pairs at 5.91 Å and in none at 6.64 Å. The real crystal's pattern can be another.", "It isn't an altermagnet, since a translation takes one spin's atoms to the other's, which makes the two spins' bands the same at every k-point. None of the orders that were searched is one.", "The remaining notes are on the crystal's structure and ground state.", "The magnetic order is undecided, since the lowest states are too close to rank with confidence."]}}